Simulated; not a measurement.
{"formula": "CoNi2Rh", "space_group": "Pmm2", "property": "magnetic ground state among collinear orders", "method": {"name": "r²SCAN", "program": "dft", "known_error": "On metals of V to Ni other than oxides and halides in our tests, it told rightly whether a magnet has a net moment or is an antiferromagnet in 82 of 96, made strong magnets' net moments 14% too large on average, and gave moments to 13 of 22 that have no magnetic order. Its competing phases and elements may have used any of our builds. Put on one zero, their energies agreed within 0.13 meV per atom in nine of ten, but about one magnetic run in fifty ended in another state."}, "notes": ["The moments are spins alone, and a site's is that within a sphere whose radius is about 0.4 of its atom's shortest bond.", "A label such as Ni1 counts that element's sites, in the structure's order.", "Moments that are too large can reverse the polarisation's sign, as they do in iron.", "r²SCAN puts the magnetic metals Cr, Fe and Co too low in energy beside many of their compounds, so one that has been made can seem unstable, most of all where that element is among its competing phases.", "In our tests r²SCAN made most magnetic metals' net moments too large, a few by over half. A weak moment can be several times too large, and even a large one may not be real."], "caution": "Some of these results are doubtful; see the notes after them.", "values": {"magnetic_order": "ferromagnetic", "kind_of_order_is_decided_in_this_method": true, "net_moment_μB_per_formula_unit": 4.37, "magnetisation_T": 1.1, "site_moments_μB": {"Co": 2.12, "Ni1": 0.84, "Ni2": 0.87, "Rh": 0.85}, "spin_polarisation_at_fermi_level_percent": -65, "list_of_orders": [{"order": "parallel spins", "energy_meV_per_magnetic_atom": 0}, {"order": "spins opposed in none of the Ni1–Ni2 pairs at 2.49 Å, half of the Ni2–Rh pairs at 2.56 Å, none of the Co–Co pairs at 2.57 Å and all of the Co–Ni1 pairs at 2.70 Å (0.2 μB on Rh)", "energy_meV_per_magnetic_atom": 61}, {"order": "spins opposed in half of the Ni1–Ni2 pairs at 2.49 Å, none of the Co–Co pairs at 2.57 Å and none of the Co–Ni1 pairs at 2.70 Å (0.2 to 0.8 μB on Ni and no moment on Rh)", "energy_meV_per_magnetic_atom": 108}]}, "structure": {"cell": {"a": 2.569, "b": 3.522, "c": 5.12}, "sites": [["Co", "1a", 0, 0, 0], ["Ni", "1a", 0, 0, 0.4724], ["Ni", "1d", 0.5, 0.5, 0.2369], ["Rh", "1d", 0.5, 0.5, 0.7367]], "relaxed_in": "r²SCAN", "starting_structure": "a calculated one from the Alexandria database"}, "ground_state": {"method": "r²SCAN", "program": "dft", "energy_above_hull_meV_per_atom": 37}, "notes_on_the_results": {"notes": ["By their coarse meshes of k-points, the list's energies can be several meV off.", "The polarisation is averaged over about 0.1 eV, and is negative since it favours the minority spin.", "This is the lowest state found from 33 collinear starts. The list's distances and energies, per Co or Ni atom, are from rougher runs with fewer k-points, on the structure relaxed from parallel spins. With the two compared states relaxed and with the full k-points, the best other state lies 61 meV per Co or Ni atom higher. The list leaves out further states, from +124 up.", "The ground state leaves out spin–orbit coupling, which is strong on Rh, and can change or remove the moments, and with them the order and any gap."]}}